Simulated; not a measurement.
{"formula": "BaLaSi", "space_group": "Pnma", "property": "relaxed structure and formation energy", "method": {"name": "r²SCAN", "program": "dft", "known_error": "On alloys and other crystals with few anions or none in our tests, it missed measured formation enthalpies by 0.05 eV per atom and volumes by 1.5% on average. Its competing phases and elements may have used any of our builds. Put on one zero, their energies agreed within 0.13 meV per atom in nine of ten, but about one magnetic run in fifty ended in another state."}, "notes": ["The hull is built from a list of measured and predicted phases of these elements, in the same method. Most of those were relaxed by a learned potential and then loosely by DFT, which in a few left the potential's cell as it was.", "The states at the Fermi level are averaged over about 0.1 eV.", "The formation energy is relative to bcc Ba, double hcp La and diamond Si.", "Our list of phases has no other structure of this formula, so none was compared.", "r²SCAN can give a metal moments that are too large, or that the real one lacks, and can choose the wrong order."], "structure": {"cell": {"a": 8.91, "b": 5.261, "c": 8.671}, "sites": [["Ba", "4c", 0.0153, 0.25, 0.1777], ["La", "4c", 0.1535, 0.25, 0.5998], ["Si", "4c", 0.3031, 0.25, 0.921]], "relaxed_in": "r²SCAN", "before_relaxation": {"source": "a calculated one from the Alexandria database", "space_group": "Pnma", "cell": {"a": 8.948, "b": 5.358, "c": 8.437}, "sites": [["Ba", "4c", 0.0208, 0.25, 0.1826], ["La", "4c", 0.1557, 0.25, 0.5991], ["Si", "4c", 0.3149, 0.25, 0.9228]]}}, "values": {"formation_energy_eV_per_atom": -0.508, "energy_above_hull_meV_per_atom": 49, "cohesive_energy_eV_per_atom": 4.05, "band_gap_eV": 0.0, "states_at_fermi_level_per_eV_per_atom": 0.52, "unenhanced_sommerfeld_coefficient_mJ_per_K2_per_mol_of_atoms": 1.22, "density_g_per_cm3": 4.97, "volume_Å3_per_atom": 33.87, "magnetic_order": "ferromagnetic", "kind_of_order_is_decided_in_this_method": true, "net_moment_μB_per_formula_unit": 0.86, "dimensions_of_bonding": 3, "is_polar": false, "nearest_neighbours_Å": {"La–Si": 3.08, "Ba–Si": 3.4}, "neighbours": {"Ba": "6 Si (1 at 3.40, 2 at 3.74 and 3 at 3.96 Å), 6 La at 3.59 to 4.02 Å and 2 Ba at 4.06 Å", "La": "4 Si (2 at 3.08, 1 at 3.09 and 1 at 3.13 Å) and 6 Ba at 3.59 to 4.02 Å", "Si": "4 La (2 at 3.08, 1 at 3.09 and 1 at 3.13 Å) and 6 Ba (1 at 3.40, 2 at 3.74 and 3 at 3.96 Å)"}, "lowest_mixture_of_other_formulas": [{"formula": "La4Si3", "space_group": "I-43d", "share_of_atoms": 0.583, "formation_energy_eV_per_atom": -0.762, "structure_is_by_analogy": true}, {"formula": "Ba2Si", "space_group": "Pnma", "share_of_atoms": 0.25, "formation_energy_eV_per_atom": -0.448, "structure_is_from": "the Materials Project"}, {"formula": "Ba", "share_of_atoms": 0.167}], "energy_above_that_mixture_meV_per_atom": 49}, "notes_on_the_results": {"notes": ["DFT reaches this structure both by itself and after a learned potential has taken the relaxation's first steps. No distortion of lower symmetry was looked for, except any that an order of spins or orbitals brings, so the crystal may be unstable against one."]}, "run_times": {"relaxation_and_ground_state": ["The learned potential PET-MAD, first guess at the structure, which DFT may not use (12 atoms): 16 s on 4 vCPUs (AMD EPYC).", "r²SCAN single point, 7 runs (12 atoms): from 20 s (90 k-points, light settings) to 3.4 min (90 k-points, spin-polarised, light settings) on 4 vCPUs (Intel Xeon), summing to 7.8 min.", "r²SCAN single point, 10 runs: from 7 s (12 atoms, 96 k-points, spin-polarised, light settings) to 39 s (24 atoms, 48 k-points, spin-polarised, light settings) on 16 vCPUs, summing to 2.9 min.", "r²SCAN relaxation, 3 runs (12 atoms): from 21 s (54 k-points, spin-polarised, 5 steps) to 38 s (90 k-points, spin-polarised, 7 steps) on 16 vCPUs (Intel Xeon), summing to 81 s.", "r²SCAN single point with band energies, 2 runs (12 atoms, 224 k-points, spin-polarised): 38 s (bands at 20 k-points) and 49 s (bands at 135 k-points) on 16 vCPUs (Intel Xeon).", "Together these used 2.1 vCPU-hours."]}}